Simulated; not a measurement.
{"series": "addition to dangling bonds, as the reaction changes (crystal: 4H-SiC; face: (11-20); cover of the other sites: H; other atom's group: H; at a bare Si atom)", "what_changes": "the reaction", "about": "These values are gathered from the members' own records, and the series may have further members that aren't given here. A pair of members is compared in the methods that have both. The methods disagree on it if two put it in opposite orders, each by more than any stated margin, and it's otherwise too close to tell if one is within that margin. Signs are counted likewise. A percentage is null where the mean size is within the margin. Agreement between methods doesn't show that they're right.", "quantities": [{"quantity": "the largest rise on the whole way from the reactants to the products, any desorption included, in eV", "methods_and_checks": ["Plane-wave PAW DFT on slabs in the DFT code, with no zero-point terms. A learned potential proposed the structures, r²SCAN+rVV10 converged them, and any other method is a single point on those. This sort of step missed our check against measurements. Against the measured activation energy of acetylene's sticking on Si(001), with zero-point terms added and the lowest of our mechanisms, r²SCAN+rVV10 was 0.50 eV too low (311% of its size). On the same structures the error was 0.48 eV (302%) in HSE06-D3(BJ), 0.41 eV (255%) in rev-vdW-DF2, 0.01 eV (6%) in RPBE. An apparent activation energy of sticking is only a rough measure of the saddle's energy from the gas. RPBE has no dispersion term, so can put a state that dispersion binds, as it does a large adsorbed molecule, far too high. The methods' agreement is therefore also counted without it. A value “on a cluster” is a hybrid's on the slab, corrected to the named method on a cluster that is cut from it, and so isn't independent of that hybrid's."], "members": [{"member": "C₂H₂(g) → C₂H₂*", "note": "Only a part of the step has a saddle."}, {"member": "C₂H₄(g) → C₂H₄*", "note": "No saddle was found.", "r²SCAN+rVV10": 0.0}, {"member": "SiCl₂(g) → SiCl₂*", "note": "No saddle was found.", "r²SCAN+rVV10": 0.0}, {"member": "SiHCl(g) → SiHCl*", "note": "No saddle was found.", "r²SCAN+rVV10": 0.0}, {"member": "SiH₂(g) → SiH₂*", "note": "No saddle was found. Its own record lists a doubt.", "r²SCAN+rVV10": 0.0}]}, {"quantity": "the reaction energy, in eV", "methods_and_checks": ["Plane-wave PAW DFT on slabs in the DFT code, with no zero-point terms. A learned potential proposed the structures, r²SCAN+rVV10 converged them, and any other method is a single point on those. This sort of step missed our check against measurements. Against the measured activation energy of acetylene's sticking on Si(001), with zero-point terms added and the lowest of our mechanisms, r²SCAN+rVV10 was 0.50 eV too low (311% of its size). On the same structures the error was 0.48 eV (302%) in HSE06-D3(BJ), 0.41 eV (255%) in rev-vdW-DF2, 0.01 eV (6%) in RPBE. An apparent activation energy of sticking is only a rough measure of the saddle's energy from the gas. RPBE has no dispersion term, so can put a state that dispersion binds, as it does a large adsorbed molecule, far too high. The methods' agreement is therefore also counted without it. A value “on a cluster” is a hybrid's on the slab, corrected to the named method on a cluster that is cut from it, and so isn't independent of that hybrid's."], "members": [{"member": "C₂H₄(g) → C₂H₄*", "r²SCAN+rVV10": -1.09, "CCSD(T) on a cluster": -1.0, "HSE06-D3(BJ)": -1.17, "rev-vdW-DF2": -0.85, "RPBE": -0.25, "ωB97M-V": -1.11}, {"member": "SiCl₂(g) → SiCl₂*", "r²SCAN+rVV10": -1.88, "CCSD(T) on a cluster": -1.76, "HSE06-D3(BJ)": -2.15, "rev-vdW-DF2": -1.64, "RPBE": -0.94, "ωB97M-V": -1.71}, {"member": "SiHCl(g) → SiHCl*", "r²SCAN+rVV10": -2.39, "CCSD(T) on a cluster": -2.22, "HSE06-D3(BJ)": -2.6, "rev-vdW-DF2": -2.13, "RPBE": -1.56, "ωB97M-V": -2.18}, {"member": "SiH₂(g) → SiH₂*", "note": "Its own record lists a doubt.", "r²SCAN+rVV10": -2.75, "CCSD(T) on a cluster": -2.55, "HSE06-D3(BJ)": -2.92, "rev-vdW-DF2": -2.5, "RPBE": -2.04, "ωB97M-V": -2.51}], "agreement": {"margin": 0.03, "all methods but CCSD(T) on a cluster and RPBE": {"on_each_member's_sign": {"agree": 4, "disagree": 0}, "on_each_pair's_order": {"agree": 6, "disagree": 0}}, "all methods": {"on_each_member's_sign": {"agree": 4, "disagree": 0}, "on_each_pair's_order": {"agree": 6, "disagree": 0}}, "HSE06-D3(BJ) against r²SCAN+rVV10": {"on_each_member's_sign": {"agree": 4, "disagree": 0}, "on_each_pair's_order": {"agree": 6, "disagree": 0}, "mean_difference": -0.182, "mean_absolute_difference_as_percent_of_the_mean_size": 9.0, "mean_absolute_difference_in_changes_between_members_as_percent_of_their_mean_size": 11.1}, "rev-vdW-DF2 against r²SCAN+rVV10": {"on_each_member's_sign": {"agree": 4, "disagree": 0}, "on_each_pair's_order": {"agree": 6, "disagree": 0}, "mean_difference": 0.248, "mean_absolute_difference_as_percent_of_the_mean_size": 12.2, "mean_absolute_difference_in_changes_between_members_as_percent_of_their_mean_size": 1.3}, "ωB97M-V against r²SCAN+rVV10": {"on_each_member's_sign": {"agree": 4, "disagree": 0}, "on_each_pair's_order": {"agree": 6, "disagree": 0}, "mean_difference": 0.15, "mean_absolute_difference_as_percent_of_the_mean_size": 7.9, "mean_absolute_difference_in_changes_between_members_as_percent_of_their_mean_size": 14.9}, "CCSD(T) on a cluster against r²SCAN+rVV10": {"on_each_member's_sign": {"agree": 4, "disagree": 0}, "on_each_pair's_order": {"agree": 6, "disagree": 0}, "mean_difference": 0.145, "mean_absolute_difference_as_percent_of_the_mean_size": 7.2, "mean_absolute_difference_in_changes_between_members_as_percent_of_their_mean_size": 6.9}, "RPBE against r²SCAN+rVV10": {"on_each_member's_sign": {"agree": 4, "disagree": 0}, "on_each_pair's_order": {"agree": 6, "disagree": 0}, "mean_difference": 0.83, "mean_absolute_difference_as_percent_of_the_mean_size": 40.9, "mean_absolute_difference_in_changes_between_members_as_percent_of_their_mean_size": 12.8}}}]}